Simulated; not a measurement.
{"material": "amorphous As₂₇Ge₂₃Te₃₆Se₁₄", "family": "selector and phase-change alloys", "design": {"base": "Te", "second": "Ge", "second_percent": 23, "third": "Se", "third_percent": 14, "fourth": "As", "fourth_percent": 27}, "nominal_atomic_percent": {"As": 27.0, "Ge": 23.0, "Se": 14.0, "Te": 36.0}, "method": "One cell of this glass, which learned potentials quenched from the melt and DFT then relaxed. One cell's values scatter about the glass's. The melts were cooled under a load, which was chosen to bring six trial glasses near their measured densities. So fast a quench leaves more disorder than a real glass has, and the composition may really crystallise or unmix. VASP then calculated the cells in r²SCAN+rVV10 at one k-point, without spin. A cell counts as relaxed if no force is over 0.15 eV/Å. A learned potential proposes how the ions follow a strain or a field, and directions in which it slides are pinned. That can leave one cell's modulus a fifth too high. The moduli are Voigt's averages, an upper bound. Neighbours are counted within 0.4 Å of the sum of their covalent radii but not across four-membered rings, and their means are over the atoms. The mean bond length averages each kind of bond's median. The formation energy is from the elements' crystals and molecules, whose runs had their own cutoff and k-meshes, with no correction. The electrons' responses are plain r²SCAN's. The spectrum is of independent electrons on a finer mesh, with the empty bands raised by HSE06's shift. Tauc's line is fitted where α is 100,000 to 400,000 per cm. The index is at 1550 nm, from that spectrum alone. The index leaves out the defects' absorption, below the Tauc gap or under 0.25 eV in r²SCAN. A nearly gapless cell's index can be a fifth from the others'.", "check_against_measurements": {"summary": "Against measurements on chalcogenide films and glasses, this method's mean error, and its root-mean-square error in a change, were: density 3% low and 4% (32 cases, and 1 with no value); Young's modulus 14% low and 20% (32 cases); index 7% high and 11% (18 cases); dielectric constant κ 4% high and 24% (8 cases, and 2 with no value); Tauc gap 22% low and 29% (27 cases). Over amorphous materials of all sorts, they were 1% high and 2% for 50 bond lengths, and 1% high and 13% for 53 coordination numbers. Between like materials the Tauc gap did no better than predicting no change. There were too few cases to judge dielectric constant κ. No formation energy or thermal conductivity was compared.", "properties": {"density": {"bar": "met", "least_change_taken_as_resolved": "10%"}, "Young's modulus": {"bar": "missed, with an error in a change of 20%, against a bar of 13% and 44% for predicting no change", "least_change_taken_as_resolved": "22%"}, "refractive index": {"bar": "missed, with an error in a change of 11%, against a bar of 3.5% and 22% for predicting no change", "least_change_taken_as_resolved": "13%"}, "mean bond length": {"bar": "missed, with an error in a change of 2.7% among films, against a bar of 2% and 22% for predicting no change", "least_change_taken_as_resolved": "4%"}, "mean coordination number": {"bar": "missed, with an error in a change of 13% (15% among films), against a bar of 10% and 69% for predicting no change", "least_change_taken_as_resolved": "17%"}}, "failed": {"Tauc gap, between like materials": "an error in a change of 29%, against a bar of 9% and 24% for predicting no change"}}, "atoms_in_the_cell": {"As": 28, "Ge": 24, "Se": 14, "Te": 37}, "density_g_per_cm3": 5.062, "youngs_modulus_gpa": 22.458, "mean_coordination": 2.757, "mean_bond_length_angstrom": 2.561, "formation_energy_ev_per_atom": 0.031, "bulk_modulus_gpa": 17.322, "shear_modulus_gpa": 8.746, "failures": [], "structure_from_the_learned_potential": {"cubic_cell_side_angstrom": 14.672, "positions_angstrom": {"As": [[1.461, 6.806, 9.982], [1.723, 5.017, 3.693], [13.19, 13.044, 12.63], [10.923, 6.663, 8.16], [2.142, 8.141, 6.491], [1.939, 14.283, 7.928], [6.111, 3.207, 13.514], [7.511, 8.133, 7.019], [4.074, 9.395, 11.505], [11.327, 0.951, 10.552], [3.36, 7.414, 8.501], [8.123, 13.594, 2.48], [13.072, 7.737, 7.609], [13.467, 7.651, 2.613], [9.531, 13.5, 0.473], [11.618, 12.065, 10.038], [11.219, 10.28, 2.711], [0.732, 9.135, 9.578], [4.225, 5.042, 3.692], [7.075, 4.901, 0.401], [3.119, 9.79, 9.283], [6.286, 8.54, 10.597], [13.173, 4.156, 0.528], [3.975, 7.886, 4.843], [14.152, 3.091, 2.523], [9.233, 0.638, 3.956], [13.197, 6.367, 5.555], [9.798, 13.673, 10.575]], "Ge": [[6.875, 3.223, 5.668], [2.814, 9.739, 3.571], [9.862, 11.085, 0.806], [9.045, 10.061, 3.884], [0.979, 6.131, 5.745], [13.369, 4.318, 6.97], [2.831, 11.344, 5.691], [1.429, 1.164, 11.141], [0.117, 13.709, 10.91], [11.976, 5.764, 2.019], [8.152, 2.266, 2.493], [10.764, 10.339, 8.428], [12.052, 2.276, 3.769], [0.955, 6.644, 2.021], [3.997, 3.87, 0.071], [11.047, 7.938, 14.087], [14.419, 13.085, 5.311], [7.829, 1.15, 13.622], [1.968, 2.64, 13.902], [7.88, 6.123, 13.054], [8.118, 2.021, 9.044], [12.195, 12.464, 3.229], [8.434, 10.325, 7.665], [1.616, 10.822, 12.693]], "Se": [[12.054, 13.302, 5.486], [12.63, 2.214, 6.174], [1.077, 4.336, 7.308], [12.227, 9.77, 6.629], [0.753, 3.31, 11.951], [4.845, 6.078, 0.413], [7.47, 4.26, 3.6], [2.07, 12.416, 10.78], [14.32, 9.779, 11.592], [0.501, 5.382, 14.665], [14.58, 12.246, 3.119], [2.226, 1.765, 8.972], [0.713, 11.55, 6.818], [11.113, 4.538, 3.839]], "Te": [[9.315, 2.602, 11.299], [5.493, 9.59, 6.064], [6.996, 0.63, 5.396], [9.054, 7.689, 4.99], [12.401, 0.891, 12.961], [4.884, 11.372, 2.865], [6.446, 12.183, 13.524], [6.312, 0.64, 1.493], [7.079, 10.974, 9.832], [5.342, 14.013, 9.829], [3.168, 13.54, 4.106], [8.645, 3.975, 7.418], [11.82, 14.295, 1.433], [9.532, 2.818, 0.376], [3.309, 0.622, 12.849], [4.387, 3.907, 6.099], [13.259, 13.692, 8.781], [2.945, 7.107, 12.094], [0.61, 1.246, 1.099], [6.386, 4.74, 11.38], [3.963, 2.725, 2.406], [8.335, 11.923, 5.568], [13.428, 8.642, 0.179], [1.174, 0.627, 5.56], [4.425, 13.582, 7.206], [10.564, 8.382, 10.122], [9.778, 7.137, 1.541], [5.521, 2.023, 9.369], [9.099, 14.424, 8.166], [0.295, 12.483, 14.387], [10.479, 5.868, 12.569], [4.143, 12.276, 0.281], [12.254, 4.718, 9.312], [7.061, 8.588, 13.104], [10.511, 10.306, 13.112], [7.647, 9.966, 1.625], [2.312, 8.697, 1.15]]}}, "structure_relaxed_by_dft": {"cubic_cell_side_angstrom": 14.692, "positions_angstrom": {"As": [[1.342, 6.753, 9.944], [1.853, 4.999, 3.541], [13.209, 13.001, 12.69], [10.903, 6.646, 8.189], [1.997, 8.022, 6.388], [1.911, 14.289, 8.005], [6.13, 3.265, 13.443], [7.546, 8.11, 7.1], [4.078, 9.268, 11.45], [11.423, 0.938, 10.582], [3.223, 7.374, 8.439], [7.963, 13.593, 2.373], [13.08, 7.666, 7.592], [13.54, 7.667, 2.73], [9.376, 13.463, 0.373], [11.618, 12.047, 10.123], [11.173, 10.298, 2.734], [0.617, 9.107, 9.62], [4.362, 5.221, 3.698], [7.136, 4.979, 0.328], [3.009, 9.746, 9.282], [6.319, 8.525, 10.518], [13.223, 4.164, 0.645], [3.938, 7.893, 4.855], [14.321, 3.19, 2.659], [9.222, 0.534, 3.815], [13.163, 6.268, 5.515], [9.824, 13.727, 10.647]], "Ge": [[6.912, 3.229, 5.623], [2.777, 9.772, 3.552], [9.792, 11.062, 0.825], [8.992, 10.019, 3.892], [0.932, 5.951, 5.653], [13.309, 4.228, 6.963], [2.852, 11.383, 5.688], [1.361, 1.145, 11.21], [0.142, 13.654, 10.966], [12.016, 5.806, 2.066], [8.153, 2.254, 2.416], [10.829, 10.34, 8.422], [12.178, 2.254, 3.787], [0.966, 6.681, 1.952], [4.033, 3.979, 0.013], [11.139, 7.984, 14.178], [14.362, 13.032, 5.395], [7.948, 1.275, 13.477], [1.974, 2.785, 13.924], [8.011, 6.173, 13.018], [8.195, 2.055, 9.031], [12.087, 12.496, 3.298], [8.474, 10.321, 7.696], [1.712, 10.801, 12.76]], "Se": [[11.989, 13.179, 5.608], [12.47, 2.138, 6.231], [1.017, 4.141, 7.188], [12.309, 9.75, 6.624], [0.768, 3.366, 11.954], [4.847, 6.178, 0.369], [7.439, 4.27, 3.545], [2.157, 12.438, 10.883], [14.368, 9.824, 11.688], [0.416, 5.44, 14.613], [14.495, 12.361, 3.144], [2.217, 1.754, 9.064], [0.753, 11.537, 6.875], [11.063, 4.443, 3.782]], "Te": [[9.428, 2.647, 11.297], [5.478, 9.54, 6.157], [7.019, 0.631, 5.347], [9.06, 7.663, 5.037], [12.502, 0.856, 13.009], [4.876, 11.435, 2.947], [6.509, 12.262, 13.675], [6.204, 0.77, 1.438], [7.082, 10.985, 9.835], [5.364, 14.134, 9.843], [3.087, 13.57, 4.101], [8.691, 4.015, 7.378], [11.636, 14.322, 1.498], [9.527, 2.93, 0.309], [3.268, 0.669, 12.953], [4.439, 3.986, 6.051], [13.245, 13.657, 8.859], [2.942, 6.931, 11.982], [0.739, 1.373, 1.172], [6.536, 4.821, 11.325], [4.05, 2.801, 2.371], [8.317, 11.908, 5.571], [13.495, 8.754, 0.306], [1.078, 0.566, 5.662], [4.4, 13.666, 7.259], [10.69, 8.373, 10.154], [9.784, 7.136, 1.564], [5.604, 2.121, 9.38], [9.186, 14.474, 8.208], [0.347, 12.459, 14.438], [10.656, 5.93, 12.598], [4.225, 12.565, 0.424], [12.294, 4.738, 9.342], [7.116, 8.614, 13.005], [10.584, 10.332, 13.157], [7.596, 9.856, 1.634], [2.384, 8.693, 1.093]]}}, "run_times": ["melt and quench on a learned NEP in LAMMPS, and an anneal on PET-MAD-S 1.6, 6 runs (97 to 103 atoms): 949 to 1,176 s each on 4 vCPUs (AMD EPYC).", "r²SCAN+rVV10 relaxation in VASP, 6 runs (97 to 103 atoms): 296 to 620 s each on 16 vCPUs (AMD EPYC, Intel Xeon).", "r²SCAN response to a field in VASP, 3 runs (97 to 103 atoms): 1,101 to 1,966 s each on 16 vCPUs (AMD EPYC, Intel Xeon).", "r²SCAN+rVV10 force constants in VASP, 3 runs (97 to 103 atoms): 443 to 1,012 s each on 16 vCPUs (AMD EPYC, Intel Xeon).", "r²SCAN+rVV10 elastic constants in VASP, 6 runs (97 to 103 atoms): 611 to 1,715 s each on 16 vCPUs (AMD EPYC).", "HSE06 levels in VASP, 4 runs (97 to 103 atoms): 135 to 239 s each on 16 vCPUs (AMD EPYC, Intel Xeon).", "r²SCAN optical spectrum in VASP, 4 runs (97 to 103 atoms): 422 to 830 s each on 16 vCPUs (AMD EPYC).", "r²SCAN response to a field in VASP, with no result: 95 s on 16 vCPUs (AMD EPYC)."]}